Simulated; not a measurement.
{"material": "amorphous Ni₈₀Ta₉P₆Al₅", "nominal_atomic_percent": {"Al": 5.0, "Ni": 80.0, "P": 6.0, "Ta": 9.0}, "how_its_cells_were_made": "The learned potential PET-MAD-S 1.6 cooled 6 melts of about 100 atoms (starting temperature 2000 to 2300 K) at 22 to 69 K/ps, with its pressure corrected to DFT's, to 45% of their starting temperature, and then to 300 K in a few ps. VASP, in r²SCAN at one k-point, with collinear spin from a ferromagnetic start, then relaxed each glass's atoms and volume at 0 K. So fast a quench leaves more disorder than a real glass has, and the composition may really crystallise or unmix.", "cell": "Number 1 of 6. One cell's values scatter about the glass's.", "atoms_in_the_cell": {"Al": 5, "Ni": 80, "P": 6, "Ta": 9}, "structure": {"method": "A learned potential's quench, relaxed in r²SCAN by VASP.", "cubic_cell_side_angstrom": 10.438, "positions_angstrom": {"Al": [[4.68, 2.15, 9.2], [2.76, 1.64, 2.23], [5.17, 4.03, 1.99], [5.47, 9.31, 3.73], [8.78, 6.17, 6.18]], "Ni": [[1.66, 3.23, 6.78], [5.13, 1.86, 1.06], [3.77, 10.28, 8.16], [4.85, 1.46, 3.7], [7.3, 9.77, 6.22], [3.32, 3.4, 0.28], [5.0, 10.3, 5.86], [9.18, 2.25, 1.14], [4.36, 7.88, 5.24], [7.75, 8.96, 3.31], [6.86, 3.28, 8.44], [9.1, 3.85, 6.96], [9.65, 8.52, 9.19], [2.83, 4.11, 2.49], [9.33, 6.01, 8.59], [7.11, 4.57, 5.62], [1.52, 4.98, 0.69], [8.45, 6.71, 3.61], [1.74, 7.22, 1.52], [7.04, 0.58, 4.28], [2.22, 6.99, 5.87], [7.65, 9.79, 8.88], [6.76, 7.37, 5.57], [5.27, 4.64, 9.77], [1.05, 7.02, 9.5], [1.75, 0.82, 6.22], [7.15, 4.66, 3.25], [3.23, 4.72, 5.88], [0.26, 7.61, 7.21], [8.15, 7.94, 7.51], [6.24, 2.16, 5.82], [9.34, 0.34, 5.09], [8.65, 9.5, 0.88], [9.69, 0.58, 9.7], [2.14, 9.6, 2.14], [3.35, 4.02, 8.31], [8.21, 2.61, 4.68], [0.8, 9.15, 0.3], [3.13, 5.95, 9.67], [6.47, 5.95, 1.07], [9.44, 4.64, 4.45], [6.68, 0.17, 1.87], [9.05, 8.41, 5.3], [6.82, 5.94, 7.8], [0.5, 0.72, 1.44], [0.94, 0.68, 3.75], [3.9, 8.0, 2.51], [5.29, 4.06, 6.99], [0.59, 3.1, 2.65], [2.57, 2.6, 4.4], [4.02, 5.99, 1.34], [0.87, 9.19, 5.42], [7.56, 7.45, 9.86], [0.19, 6.82, 4.63], [3.6, 5.93, 3.77], [4.47, 6.27, 7.33], [5.2, 7.07, 9.64], [5.91, 6.85, 3.31], [8.96, 0.64, 2.82], [7.27, 3.68, 0.69], [3.14, 10.2, 4.26], [0.08, 5.67, 2.51], [1.46, 4.82, 4.28], [2.93, 7.94, 8.08], [2.06, 7.89, 3.77], [0.53, 5.25, 6.44], [9.09, 3.05, 9.23], [5.89, 8.38, 1.22], [4.95, 3.78, 4.39], [2.41, 1.81, 8.5], [9.8, 7.21, 0.79], [0.78, 4.46, 8.77], [5.41, 10.12, 9.98], [0.15, 1.8, 7.8], [6.01, 0.84, 7.84], [9.58, 4.76, 0.38], [4.37, 10.23, 1.81], [6.95, 2.35, 2.67], [9.61, 9.88, 7.22], [2.87, 0.61, 0.03]], "P": [[5.25, 5.77, 5.29], [2.99, 9.26, 6.29], [2.17, 5.85, 7.71], [8.97, 4.02, 2.36], [7.62, 5.14, 9.62], [7.85, 7.51, 1.69]], "Ta": [[3.92, 2.1, 6.38], [7.3, 1.36, 10.2], [3.37, 8.53, 0.06], [8.26, 1.52, 7.16], [10.26, 8.75, 2.91], [5.64, 8.57, 7.76], [1.29, 9.89, 8.45], [0.94, 2.57, 10.35], [0.11, 2.54, 5.15]]}}, "density": {"method": "The volume that VASP's r²SCAN gave after the learned potential's quench.", "known_error": "Against 31 measured amorphous metals it was 3% high on average, and its root-mean-square error in a change was 9%.", "g_per_cm3": 9.7}}